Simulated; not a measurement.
{"series": "Sn in the voids of amorphous equal alloys of Ta", "what_changes": "the other metal", "about": "These values are gathered from the members' own records, and the series may have further members that aren't given here. A pair of members is compared in the methods that have both. The methods disagree on it if two put it in opposite orders, each by more than any stated margin, and it's otherwise too close to tell if one is within that margin. Signs are counted likewise. A percentage is null where the mean size is within the margin. Agreement between methods doesn't show that they're right.", "quantities": [{"quantity": "the mean solution energy of an extra atom that was put into a void, against its element, in eV", "methods_and_checks": ["Plane-wave PAW DFT, on paths that a learned potential proposed, in cells of 100 to 120 atoms that learned potentials quenched. The other methods are single points on them, and PBEsol's and RPBE's are scaled to their own volumes. This missed its check. In 16 scored cases in glasses of metals alone, the main method's mean barrier was on average 48% from the measured activation energy of diffusion (Hahn et al., 1987; Dörner and Mehrer, 1991; Sharma et al., 1994; Faupel et al., 2003; Rigoni et al., 2024), and too low in all, where our mark was 20%. So these single hops' barriers and rates shouldn't be taken for those of long-range diffusion. Changes between guests in one glass were off by a mean of 0.18 eV, or 65% of their measured size, and 8 of the 8 over 0.3 eV had the right sign. Ag's mean barrier in CuZr was 32% over a doubtful measurement that we had set aside beforehand. No solution energy was checked. Sites differ, so in nitrides and carbides a case's mean solution energy has a standard error of about 0.24 eV (34% of its typical size), and its mean barrier one of 0.23 eV (18%). In other hosts those are 0.16 eV (26%) and 0.18 eV (16%)."]}, {"quantity": "the mean barrier of the lowest single hop that was found from where it came to rest, in eV", "methods_and_checks": ["Plane-wave PAW DFT, on paths that a learned potential proposed, in cells of 100 to 120 atoms that learned potentials quenched. The other methods are single points on them, and PBEsol's and RPBE's are scaled to their own volumes. This missed its check. In 16 scored cases in glasses of metals alone, the main method's mean barrier was on average 48% from the measured activation energy of diffusion (Hahn et al., 1987; Dörner and Mehrer, 1991; Sharma et al., 1994; Faupel et al., 2003; Rigoni et al., 2024), and too low in all, where our mark was 20%. So these single hops' barriers and rates shouldn't be taken for those of long-range diffusion. Changes between guests in one glass were off by a mean of 0.18 eV, or 65% of their measured size, and 8 of the 8 over 0.3 eV had the right sign. Ag's mean barrier in CuZr was 32% over a doubtful measurement that we had set aside beforehand. No solution energy was checked. Sites differ, so in nitrides and carbides a case's mean solution energy has a standard error of about 0.24 eV (34% of its typical size), and its mean barrier one of 0.23 eV (18%). In other hosts those are 0.16 eV (26%) and 0.18 eV (16%)."], "members": [{"member": "amorphous Co₅₀Ta₅₀"}, {"member": "amorphous Ni₅₀Ta₅₀", "note": "In 5 of 6 places it took a host atom's site. Its record has doubts on 1 of 6 places.", "r²SCAN": 1.68, "PBEsol": 1.69, "RPBE": 1.54}, {"member": "amorphous Cu₅₀Ta₅₀", "note": "In 5 of 6 places it took a host atom's site.", "r²SCAN": 1.14, "PBEsol": 1.08, "RPBE": 0.99}, {"member": "amorphous Ru₅₀Ta₅₀", "note": "In 4 of 6 places it took a host atom's site. Its record has doubts on 2 of 6 places.", "r²SCAN": 1.7, "PBEsol": 1.68, "RPBE": 1.55}]}, {"quantity": "the mean energy at that hop's top, against the guest's element, in eV", "methods_and_checks": ["Plane-wave PAW DFT, on paths that a learned potential proposed, in cells of 100 to 120 atoms that learned potentials quenched. The other methods are single points on them, and PBEsol's and RPBE's are scaled to their own volumes. This missed its check. In 16 scored cases in glasses of metals alone, the main method's mean barrier was on average 48% from the measured activation energy of diffusion (Hahn et al., 1987; Dörner and Mehrer, 1991; Sharma et al., 1994; Faupel et al., 2003; Rigoni et al., 2024), and too low in all, where our mark was 20%. So these single hops' barriers and rates shouldn't be taken for those of long-range diffusion. Changes between guests in one glass were off by a mean of 0.18 eV, or 65% of their measured size, and 8 of the 8 over 0.3 eV had the right sign. Ag's mean barrier in CuZr was 32% over a doubtful measurement that we had set aside beforehand. No solution energy was checked. Sites differ, so in nitrides and carbides a case's mean solution energy has a standard error of about 0.24 eV (34% of its typical size), and its mean barrier one of 0.23 eV (18%). In other hosts those are 0.16 eV (26%) and 0.18 eV (16%)."], "members": [{"member": "amorphous Co₅₀Ta₅₀"}, {"member": "amorphous Ni₅₀Ta₅₀", "note": "In 5 of 6 places it took a host atom's site. Its record has doubts on 1 of 6 places.", "r²SCAN": 2.44, "PBEsol": 2.41, "RPBE": 2.38}, {"member": "amorphous Cu₅₀Ta₅₀", "note": "In 5 of 6 places it took a host atom's site.", "r²SCAN": 1.67, "PBEsol": 1.65, "RPBE": 1.64}, {"member": "amorphous Ru₅₀Ta₅₀", "note": "In 4 of 6 places it took a host atom's site. Its record has doubts on 2 of 6 places.", "r²SCAN": 2.13, "PBEsol": 2.12, "RPBE": 2.09}]}]}